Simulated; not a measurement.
{"formula": "La6Mg5Ga", "space_group": "Cmmm", "property": "surface energy and work function", "of": {"face": "(1 0 0)", "termination": "La6Mg5Ga, with La6Mg5Ga at 2.77 Å beneath it as cut"}, "method": {"name": "r²SCAN on a slab", "program": "dft", "known_error": "In our r²SCAN tests, work functions were 0.2 eV too low on average and up to 0.7 (37 faces of 16 crystals), and five elements' mean surface energies within 21% of measurement; compounds' are untested."}, "notes": ["The surface stress is rough: in our test on one face of a metal, it went from 0.8 to 1.9 N/m with the mesh and the thickness.", "The cut breaks 15.1 La–Mg (3.38 to 3.49 Å), 6.0 La–La (3.85 Å) and 3.0 La–Ga (3.33 Å) bonds per nm², for the two new faces together.", "The slab is bare and stoichiometric. A learned potential (PET-OMat) chose its cut and starting positions, from which r²SCAN relaxed it, with its middle held. A reconstruction may have been missed, and no other thickness was tried."], "values": {"surface_energy_J_per_m2": 0.83, "work_function_eV": 3.24, "tensile_surface_stress_averaged_over_directions_N_per_m": 0.4, "outer_atoms_move_out_from_slab_middle_A": {"La": {"least": -0.21, "greatest": 0.02}, "Mg": {"least": -0.08, "greatest": 0.16}, "Ga": -0.19}}, "structure": {"cell": {"a": 5.546, "b": 16.669, "c": 7.933}, "sites": [["La", "4k", 0, 0, 0.2667], ["La", "8n", 0, 0.3397, 0.259], ["Mg", "2b", 0.5, 0, 0], ["Mg", "4i", 0, 0.1687, 0], ["Mg", "4j", 0, 0.1742, 0.5], ["Ga", "2c", 0.5, 0, 0.5]], "relaxed_in": "r²SCAN", "starting_structure": "a calculated one from the Alexandria database", "slab": {"atoms": 48, "thickness_A": 11.1, "surface_cell": {"a": 7.93, "b": 16.67, "gamma": 90.0}}}, "ground_state": {"method": "r²SCAN", "program": "dft", "energy_above_hull_meV_per_atom": 19, "magnetic_order": "none"}, "run_times": {"this_property": ["The learned potential PET-OMat, first guess at the structure, which DFT may not use (12 atoms): 7 s on 4 vCPUs (Intel Xeon).", "The learned potential PET-OMat, screening and relaxations of candidate slabs, 4 runs (at most 112 atoms): from 24 s (1 face) to 2.1 min (14 faces) on 16 vCPUs, summing to 4.6 min.", "r²SCAN relaxation in a fixed cell, 4 runs (cell with vacuum): from 69 s (48 atoms, 15 k-points, 4 steps) to 3.1 min (48 atoms, 21 k-points, 6 steps) on 16 vCPUs (Intel Xeon), summing to 7.3 min.", "r²SCAN single point, 8 runs: from 17 s (12 atoms, 900 k-points) to 4.5 min (48 atoms, 40 k-points, cell with vacuum) on 16 vCPUs, summing to 12 min.", "Together these used 6.4 vCPU-hours.", "These runs were for 4 cuts of its faces together."]}}